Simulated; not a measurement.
{"formula": "Sc2S3", "space_group": "Fddd", "property": "band gap", "method": {"name": "HSE06, without phonons or spin–orbit coupling, but for the values that name the coupling", "program": "dft", "known_error": "In our tests on 150 semiconductors to which it gave 1 to 4 eV, HSE06 missed the measured gap by 0.3 eV on average, and was up to about 1 eV too narrow in ionic ones."}, "notes": ["Coordinates of k are in the reciprocal axes of the conventional cell."], "structure": {"origin_choice": 2, "cell": {"a": 7.413, "b": 10.42, "c": 22.12}, "sites": [["Sc", "16g", 0.125, 0.125, 0.0414], ["Sc", "16g", 0.125, 0.125, 0.3774], ["S", "16e", 0.3653, 0.125, 0.125], ["S", "32h", 0.1166, 0.3702, 0.2056]], "relaxed_in": "r²SCAN", "starting_structure": "a calculated one from the Materials Project"}, "values": {"band_gap_eV": 1.99, "gap_type": "indirect", "valence_top_at": "Γ", "conduction_bottom_at": "zone-boundary point k = (0, 1, 0)", "least_direct_gap_eV": 2.02, "least_direct_gap_at": "Γ", "band_gap_with_spin_orbit_eV": 1.96}, "measured": ["The measured optical gap is 2.53 eV, at an unstated temperature, by diffuse reflectance, on a powder, taken here to be of the form with space group Fddd (Azarapin et al., European Journal of Inorganic Chemistry, 2021).", "A measured optical gap includes the effect of vibrations, which usually narrow it, by as much as 1 eV in the widest gaps. The exciton's binding lowers it too, and only some calculations include that. It can lie above a calculated one where the gap is indirect or forbidden, or where it is read from a Tauc plot, which depends on the kind of transition that is assumed.", "Measured: band gap 2.8 eV.", "Measured: band gap 2.53 eV (powder, diffuse reflection spectroscopy)."], "ground_state": {"method": "r²SCAN", "program": "dft", "energy_above_hull_meV_per_atom": 0, "band_gap_eV": 1.38, "magnetic_order": "none"}, "notes_on_the_results": {"notes": ["The gap with spin–orbit coupling is HSE06's, less the 0.03 eV that the coupling takes from the gap in r²SCAN on this structure."]}, "run_times": {"this_property": ["HSE06 single point (20 atoms, 48 k-points): 18 min on 32 vCPUs (AMD EPYC).", "r²SCAN+SOC single point with band energies (20 atoms, 24 k-points, with a search for the band edges): 6.5 min on 16 vCPUs (Intel Xeon).", "Together these used 11 vCPU-hours.", "Of these, the runs added for a study of the band edges with spin–orbit coupling used 1.7 vCPU-hours."]}}